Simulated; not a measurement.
{"formula": "Ti3Nb2C4", "space_group": "C2/m", "property": "Raman spectrum", "method": {"name": "harmonic modes at Γ, from force constants by perturbation theory in r²SCAN", "program": "The DFT code, with our own scripts for the modes and their symmetries", "known_error": "In our tests on 8 metals, half of 23 measured Raman lines were met within 2.1%, but three were 13 to 15% off."}, "notes": ["Only a few kinds of bond are examined in naming a mode's motion, so it may also stretch others.", "The lines' areas aren't calculated.", "The k-points can move a metal's low modes far: in our tests a denser mesh raised one by half in one metal, and made a large imaginary one real in another."], "caution": "Some of these results are doubtful; see the notes after them.", "values": {"lines_allowed_by_symmetry": 12, "strongest_line_cm-1": null, "strongest_line_percent_of_area": null, "strongest_line_efficiency_1e-9_per_cm_per_sr": null, "total_efficiency_1e-9_per_cm_per_sr": null, "lines": [{"frequency_cm-1": 174, "symmetry": "Ag", "kinetic_energy_and_motion": "Nb 79%, Ti 16%"}, {"frequency_cm-1": 193, "symmetry": "Bg", "kinetic_energy_and_motion": "Nb 92%"}, {"frequency_cm-1": 244, "symmetry": "Ag", "kinetic_energy_and_motion": "Nb 92%"}, {"frequency_cm-1": 261, "symmetry": "Bg", "kinetic_energy_and_motion": "Ti 94%"}, {"frequency_cm-1": 299, "symmetry": "Ag", "kinetic_energy_and_motion": "Ti 81%, Nb 16%"}, {"frequency_cm-1": 361, "symmetry": "Ag", "kinetic_energy_and_motion": "Ti 92%"}, {"frequency_cm-1": 560, "symmetry": "Ag", "kinetic_energy_and_motion": "C 95%; stretches Ti–C"}, {"frequency_cm-1": 569, "symmetry": "Bg", "kinetic_energy_and_motion": "C 99%; stretches Ti–C"}, {"frequency_cm-1": 588, "symmetry": "Ag", "kinetic_energy_and_motion": "C 96%; stretches Nb–C and Ti–C"}, {"frequency_cm-1": 622, "symmetry": "Bg", "kinetic_energy_and_motion": "C 96%; stretches Nb–C and Ti–C"}, {"frequency_cm-1": 628, "symmetry": "Ag", "kinetic_energy_and_motion": "C 100%; stretches Ti–C"}, {"frequency_cm-1": 706, "symmetry": "Ag", "kinetic_energy_and_motion": "C 99%; stretches Ti–C and Nb–C"}], "optical_modes_by_where_symmetry_allows_them": {"Raman": "8Ag + 4Bg", "infrared": "4Au + 8Bu"}}, "structure": {"cell": {"a": 10.224, "b": 3.111, "c": 7.549, "beta": 119.14}, "sites": [["Ti", "2a", 0, 0, 0], ["Ti", "4i", 0.2068, 0, 0.8134], ["Nb", "4i", 0.3963, 0, 0.6116], ["C", "4i", 0.2, 0, 0.2977], ["C", "4i", 0.398, 0, 0.1004]], "relaxed_in": "r²SCAN", "starting_structure": "a calculated one from the Alexandria database"}, "ground_state": {"method": "r²SCAN", "program": "dft", "energy_above_hull_meV_per_atom": 4, "magnetic_order": "none"}, "notes_on_the_results": {"notes": ["In r²SCAN the crystal has no gap, so any laser would be in resonance.", "A separate calculation of its harmonic spectrum, by frozen waves, found no imaginary mode at its own wavevectors."]}, "run_times": {"this_property": ["r²SCAN DFPT Γ-point phonons with their ground state (9 atoms, 882 k-points): 22 min on 16 vCPUs (Intel Xeon)."]}}